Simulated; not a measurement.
{"step": "NH3* + I* → NH2* + HI*", "face": "IrSi(011)", "about": "Part of a network of reactions for the thermal atomic layer deposition of IrSi on itself. The slab was cut from the crystal at rev-vdW-DF2's lattice (a = 5.556, b = 3.295, c = 6.265 Å), and is 7.4 Å thick, with its lowest 50% of atoms held and Si outermost. In rev-vdW-DF2 it had the lowest surface energy, by only 1 to 3%, of 38 endings of 9 low-index faces that aren't polar, each in its smallest cell, at chemical potentials midway between those of the film's equilibria with its two neighbouring solids. In rev-vdW-DF2's tests of this slab with Cl, CO and an adatom, a finer k-mesh than the energies' moved an energy of adsorption by up to 0.03 eV (1.6%), and more held layers by 0.07 eV (4.1%), where the percentages are of those energies' mean size.", "method": "Plane-wave PAW DFT in our DFT code. rev-vdW-DF2 made the structures and vibrations, from starts that learned potentials proposed, and r²SCAN+rVV10, optB88-vdW and RPBE are single points on those structures. optB88-vdW is close kin to rev-vdW-DF2, so their agreement shows little, and RPBE has no dispersion, so it binds large fragments too weakly. A star marks what is adsorbed. Each fragment is alone in its cell on a clean face, where a film that grows is crowded and rough. Energies are electronic, with no zero-point energy unless they say so. The slab is Ir48Si48, with its lowest 48 atoms held, in a cell of 1.57 nm² by 25 Å, with a dipole correction. Its k-mesh is 2×2 shifted for structures and 2×2 shifted for energies, which are extrapolated from a Gaussian smearing of 0.2 eV. Each energy had a search for lower electronic states. rev-vdW-DF2's also tested for a magnet, and the other methods have spin only where it found one. Wavenumbers are with the slab held still, so by the reduced mass the stretch of a bond to one of its atoms is too low, by up to about half where that atom is much the lighter. Reactants and products are each at their lowest found, and apart, from runs that aren't among those timed here. Atoms count as bonded within 1.22 times the sum of their covalent radii plus 0.1 Å, and hollows of different stacking aren't told apart.", "search": "The learned potential PET-MAD began 36 scans and 80 guesses with the bonds half made, and refined the lowest, which it also tried at 24 other places. Another learned potential climbed from 32 copies of the lowest tops. DFT tried 2 of the lowest paths, and a lower one may exist. Moves between sites and conformers are taken to be faster than the step. One calculator jumped between all these structures, which is the likely cause of any warning on its trajectory's energy.", "known_errors": ["Against 15 barriers of small molecules on Ru, Rh, Ir and NiAl, derived from measurements (three are those of functionals that match molecular beams, one of them RPBE), the mean absolute error was 0.41 eV (46% of the mean size) in rev-vdW-DF2, 0.50 (55%) in r²SCAN+rVV10, 0.35 (39%) in optB88-vdW and 0.16 (18%) in RPBE. On average rev-vdW-DF2 put the 7 from the gas 0.56 eV (77%) too low, the 5 splittings on the surface 0.29 eV (31%) too low and the 3 recombinations 0.28 eV (22%) too high. In rev-vdW-DF2, 29 differences between them of over 0.2 eV (0.87 on average) were 58% off, and 86% had the right sign. So rev-vdW-DF2 missed our pass mark (0.2 eV and 25%, with differences under 50% off and 85% right in sign). RPBE met it. Trends between faces are barely tested. No measured case had a halogen, a precursor or a large ligand, or was on Mo or a silicide.", "A random 162 steps were searched again on PET-MAD alone, about three times as hard and from another seed. In rev-vdW-DF2 its top was over 0.1 eV lower (about 14% of a typical barrier) in 24, and that much higher in 11. Only 10 of the lower ones were converged saddles that lead to the products, and those were at most 0.5 eV lower.", "As a test of the program alone, VASP made r²SCAN+rVV10 single points on the same structures for 1099 steps of smaller fragments without spin. Its barriers differed from our DFT code's by a mean 0.004 eV (0.6% of their mean size), and by at most 0.03."], "outcome": "The top is a saddle that was converged on DFT's forces, with a negative curvature along its mode. DFT relaxations from its two sides gave the structures before and after it. Those could stop at 0.05 eV/Å, so either may be a shelf and no true minimum.", "top_above_the_reactants_eV": {"rev-vdW-DF2": 1.52, "r²SCAN+rVV10": 1.71, "optB88-vdW": 1.48, "RPBE": 1.71, "range": "0.23 eV, 14% of their mean size (0.23 eV without RPBE)"}, "reaction_energy_eV": {"rev-vdW-DF2": 1.34, "r²SCAN+rVV10": 1.52, "optB88-vdW": 1.29, "RPBE": 1.47, "range": "0.23 eV, 16% of their mean size (0.23 eV without RPBE)", "signs": "agree"}, "rates": {"about": "By transition-state theory, at kT/h over the highest in free energy of the top and the two sides, with no tunnelling, diffusion or count of equivalent paths. Where two fragments meet, a constant is per site, and is to be multiplied by both coverages. The adsorbate's atoms vibrate harmonically on a rigid slab, with imaginary modes and those under 50 cm⁻¹ raised to that, which understates the entropy of what is loosely bound.", "°C": [200, 300, 400], "forward": {"rev-vdW-DF2_zero_point_change_to_the_top_eV": -0.21, "rev-vdW-DF2_prefactor_over_the_top_at_300_°C_per_s": "7.8e+12", "log10_rate_constant_per_s": {"rev-vdW-DF2": [-1.2, 1.3, 3.1], "r²SCAN+rVV10": [-3.2, -0.3, 1.8], "optB88-vdW": [-0.7, 1.8, 3.5], "RPBE": [-3.2, -0.3, 1.7], "range": [2.5, 2.1, 1.8], "range_without_RPBE": [2.5, 2.1, 1.7]}}, "backward": {"rev-vdW-DF2_zero_point_change_to_the_top_eV": 0.0, "rev-vdW-DF2_prefactor_over_the_top_at_300_°C_per_s": "3.0e+12", "log10_rate_constant_per_s": {"rev-vdW-DF2": [10.5, 10.9, 11.1], "r²SCAN+rVV10": [10.5, 10.9, 11.1], "optB88-vdW": [10.5, 10.9, 11.1], "RPBE": [9.9, 10.3, 10.7], "range": [0.6, 0.6, 0.4], "range_without_RPBE": [0.0, 0.0, 0.0]}}}, "in_rev-vdW-DF2": {"apart": {"NH3*": "N to 1 Si", "I*": "I to 1 Si", "HI*": "I to 1 Ir", "NH2*": "N to 1 Si"}, "along_the_path": {"before": {"eV_against_the_top_on_the_structures_mesh": -1.49, "parting_N1–H3_Å": 1.03, "forming_H3–I5_Å": 2.81, "bonded": "N to 1 Si; I to 2 Ir"}, "top": {"eV_against_the_top_on_the_structures_mesh": 0.0, "parting_N1–H3_Å": 2.5, "forming_H3–I5_Å": 1.65, "bonded": "N to 1 Si; I to 1 Ir"}, "after": {"eV_against_the_top_on_the_structures_mesh": -0.12, "parting_N1–H3_Å": 3.77, "forming_H3–I5_Å": 1.67, "bonded": "N to 1 Si; I to 1 Ir"}}, "at_the_top": {"bonds_to_the_slab_Å": {"N1–Si(s)": [1.75], "I5–Ir(s)": [2.94]}, "own_bonds_Å": {"N1–H2": 1.02, "N1–H4": 1.02, "H3–I5": 1.65}, "bader_charge_e": -0.6, "bader_charges_e": {"N1": -1.46, "H2": 0.37, "H3": -0.04, "H4": 0.37, "I5": 0.16}, "work_function_eV": {"clean": 4.95, "with_it": 4.56}, "d_band_centre_of_the_bonded_atoms_when_clean_eV": -2.14, "largest_move_of_a_slab_atom_Å": 0.27, "wavenumbers_cm-1": "318i 22 56 58 128 187 205 372 447 619 778 1499 2046 3407 3507", "structure_Å": "N1 0.00 0.00 1.99; H2 0.51 0.79 2.40; H3 -2.05 -0.87 3.14; H4 0.28 -0.88 2.44; I5 -3.41 -0.93 2.20; Si(s) -0.18 -0.04 0.26; Ir(s) -2.23 -1.18 -0.48"}}, "run_times": ["a search for a fragment's poses with the learned potential PET-MAD (100 atoms): 163 s on 16 vCPUs (AMD EPYC).", "a search for a step's saddles with the learned potential PET-MAD (101 atoms): 3,776 s on 16 vCPUs (Intel Xeon).", "rev-vdW-DF2 search for a saddle and its ends in our DFT code, with the learned potential PET-MAD choosing the steps, 2 runs (101 atoms): 367 to 801 s each on 16 vCPUs (AMD EPYC, Intel Xeon).", "rev-vdW-DF2 relaxation of a slab in our DFT code (96 atoms): 55 s on 16 vCPUs (AMD EPYC).", "rev-vdW-DF2 single point on a slab in our DFT code, with a search for lower electronic states, 3 runs (96 to 101 atoms): 29 to 465 s each on 16 vCPUs (AMD EPYC, Intel Xeon).", "r²SCAN+rVV10 single point on a slab in our DFT code, with a search for lower electronic states, 2 runs (96 to 101 atoms): 116 to 615 s each on 16 vCPUs (AMD EPYC, Intel Xeon).", "optB88-vdW single point on a slab in our DFT code, with a search for lower electronic states, 2 runs (96 to 101 atoms): 31 to 81 s each on 16 vCPUs (AMD EPYC).", "RPBE single point on a slab in our DFT code, with a search for lower electronic states, 2 runs (96 to 101 atoms): 21 to 71 s each on 16 vCPUs (AMD EPYC, Intel Xeon).", "searches for saddles and their ends with a learned potential, and not DFT (101 atoms): 28 s on one shared H100.", "rev-vdW-DF2 force constants of an adsorbate by finite differences in our DFT code (101 atoms): 681 s on 16 vCPUs (AMD EPYC)."]}